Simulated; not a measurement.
{"formula": "YTiCo", "space_group": "P4/nmm", "property": "magnetic ground state among collinear orders", "method": {"name": "r²SCAN", "program": "dft", "known_error": "On metals of V to Ni other than oxides and halides in our tests, it told rightly whether a magnet has a net moment or is an antiferromagnet in 82 of 96, made strong magnets' net moments 14% too large on average, and gave moments to 13 of 22 that have no magnetic order. Its competing phases and elements may have used any of our builds. Put on one zero, their energies agreed within 0.13 meV per atom in nine of ten, but about one magnetic run in fifty ended in another state."}, "notes": ["r²SCAN puts the magnetic metals Cr, Fe and Co too low in energy beside many of their compounds, so one that has been made can seem unstable, most of all where that element is among its competing phases.", "This is the lowest state found from ten collinear starts."], "values": {"magnetic_order": "none", "kind_of_order_is_decided_in_this_method": true, "net_moment_μB_per_formula_unit": 0.0}, "structure": {"origin_choice": 2, "cell": {"a": 4.254, "c": 6.264}, "sites": [["Y", "2c", 0.25, 0.25, 0.3653], ["Ti", "2a", 0.75, 0.25, 0], ["Co", "2c", 0.25, 0.25, 0.8106]], "relaxed_in": "r²SCAN", "starting_structure": "a calculated one from the Alexandria database"}, "ground_state": {"method": "r²SCAN", "program": "dft", "energy_above_hull_meV_per_atom": 150}}